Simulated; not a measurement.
{"formula": "Sr2YbI6", "space_group": "P-31m", "property": "orbital make-up of the electronic states", "method": {"name": "r²SCAN+rVV10, with Löwdin's projections of the states", "program": "our DFT code", "known_error": "In our tests on 61 crystals, our DFT code and VASP agreed within 0.05 eV on a centre and 1 point on a share nine times in ten, but another choice of orbitals often changes a share by 10 to 60% of itself, and typically moves a centre by 0.1 eV, or by 0.3 for an early metal's d and 0.7 for a metal's p."}, "notes": ["Our DFT code projects the states on free atoms' orbitals, made orthogonal by Löwdin's method, and our own script averages over energy, so counts and shares are approximate.", "A shell's centre is the mean energy of the middle 80% of its filled states, over all its element's atoms, and its marks are the means around their 10% and 90% points. Its count includes its share of the bonds, so a formally empty shell has one too.", "Energies are from the valence-band top, and states are counted down to −12 eV, or −17 for Yb 5d and I 5p. A shell may have gaps between its marks, so its centre is a mean and needn't be a level. Weight in a distant band can pull a mark far out, and the centre too.", "The shares of the highest filled and the lowest empty state are means over any states that are degenerate with them. Those within 0.3 eV can differ, since a flatter band nearby can outweigh that state.", "The rest of the states lies in shells that aren't named, such as most elements' outer s, or in no orbital, as between the atoms. Most metals' empty p shells aren't projected on, so their neighbours' counts and shares take in part of that weight.", "The empty d shell of Sr is projected on for the shares, and not for the counts.", "The d shells of Sr and Yb are wide enough to take in part of the neighbours' states, so their weight in the filled states can be too high.", "These states are calculated without spin–orbit coupling, which would split I 5p and Yb 4f.", "The remaining notes are on the crystal's structure and ground state.", "r²SCAN binds trivalent Yb too weakly, by about 0.6 eV for each Yb atom beyond its usual error, and divalent YbCl₂ by 0.4, in our tests against measurement.", "r²SCAN puts ytterbium's filled 4f states too high, so the real gap may be much wider than r²SCAN's.", "With spin–orbit coupling a gap in r²SCAN+rVV10 is usually too narrow, so it needn't be nearer the real one than the gap without."], "structure": {"cell": {"a": 8.013, "c": 7.043}, "sites": [["Sr", "2c", "1/3", "2/3", 0], ["Yb", "1b", 0, 0, 0.5], ["I", "6k", 0.3288, 0, 0.2616]], "relaxed_in": "r²SCAN+rVV10", "starting_structure": "a calculated one from the Alexandria database"}, "values": {"filled_shells": {"Yb 5d": {"electrons_per_atom": 1.4, "centre_eV": null, "lower_mark_eV": null, "upper_mark_eV": -3.9}, "Yb 4f": {"electrons_per_atom": 14.0, "centre_eV": -0.03, "lower_mark_eV": -0.1, "upper_mark_eV": 0.0}, "I 5p": {"electrons_per_atom": 5.6, "centre_eV": -4.18, "lower_mark_eV": -5.2, "upper_mark_eV": -3.3}}, "shares_within_0.3_eV_of_the_valence_band_top_percent": {"Yb 4f": 99}, "shares_within_0.3_eV_of_the_conduction_band_bottom_percent": {"Sr 4d": 64, "Yb 5d": 11, "I 5p": 3, "the rest": 22}, "shares_of_the_highest_filled_state_percent": {"Yb 4f": 99, "I 5p": 1}, "shares_of_the_lowest_empty_state_percent": {"Sr 4d": 66, "Yb 5d": 16, "I 5p": 2, "the rest": 17}}, "ground_state": {"method": "r²SCAN+rVV10", "program": "our DFT code", "energy_above_hull_meV_per_atom": 52, "magnetic_order": "none"}, "notes_on_the_results": {"notes": ["Part of Yb 5d lies far down, among the s bands, which pull its lower mark down to −14.3 eV, and can pull its centre too, which comes out at −6.87 eV, so neither is given as a value."]}, "run_times": {"this_property": ["Our DFT code, r²SCAN+rVV10 single point with density of states, 2 runs (9 atoms, 4×4×4 k-mesh, 8×8×8 k-mesh for the density of states): 29 to 31 s each on 16 vCPUs (Intel Xeon).", "Of these, the runs added for the analysis of the shells (methods run: r²SCAN+rVV10) used 8.3 vCPU-minutes.", "Of these, the runs added for the analysis of the band edges (methods run: r²SCAN+rVV10) used 7.7 vCPU-minutes.", "A calculation may also rest on runs that weren't added for it."]}}